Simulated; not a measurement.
{"formula": "Rb3VSe4", "space_group": "I-43m", "property": "effective masses", "method": {"name": "r²SCAN+rVV10 without spin–orbit coupling or phonons, as the bare bands' conductivity masses, averaged over each edge's carriers at 300 K", "program": "The DFT code and BoltzTraP2 26.3.1", "known_error": "In our tests against HSE06 with spin–orbit coupling, r²SCAN's mean masses were 8% off for the electrons of 12 semiconductors and 13% off for the holes of nine, which were mostly too light."}, "notes": ["The distance to the next band is the least at one k-point, among the states within 0.1 eV of the edge.", "Spin–orbit coupling splits a degenerate valence top, and in our tests on nine cubic crystals made the holes' density-of-states mass 1.8 times lighter.", "The remaining notes are on the crystal's structure and ground state.", "The gap in r²SCAN+rVV10 is typically 20 to 30% too narrow, by our tests."], "caution": "The crystal's structure or ground state is in some doubt; see the notes after the results.", "values": {"electron_mass_mₑ": 1.3, "electron_density_of_states_mass_mₑ": 2.0, "effective_density_of_conduction_states_at_300_K_per_cm3": 7.2e+19, "conduction_bottom_at": "H", "distance_to_the_next_conduction_band_eV": 0.0, "hole_mass_mₑ": 1.4, "hole_density_of_states_mass_mₑ": 2.8, "effective_density_of_valence_states_at_300_K_per_cm3": 1.2e+20, "valence_top_at": "H", "distance_to_the_next_valence_band_eV": 0.0}, "structure": {"cell": {"a": 8.141}, "sites": [["Rb", "6b", 0, 0.5, 0.5], ["V", "2a", 0, 0, 0], ["Se", "8c", 0.1624, 0.1624, 0.1624]], "relaxed_in": "r²SCAN+rVV10", "starting_structure": "a calculated one, made by putting other elements into a structure from the Materials Project or the Crystallography Open Database and relaxing it with the learned potential PET-OMat"}, "ground_state": {"method": "r²SCAN+rVV10", "program": "dft", "energy_above_hull_meV_per_atom": 66, "magnetic_order": "none"}, "notes_on_the_results": {"notes": ["Two bands meet at the conduction bottom, to within 5 meV.", "Three bands meet at the valence top, to within 5 meV.", "The remaining notes are on the crystal's structure and ground state.", "The crystal lies 66 meV per atom above another structure of this formula, one from Alexandria in space group Pnma."]}, "run_times": {"this_property": ["r²SCAN+rVV10 single point with band energies, 3 runs (8 atoms, 32 k-points): from 15 s (bands at 16 k-points) to 31 s (bands at 61 k-points) on 4 vCPUs (Intel Xeon), summing to 71 s.", "r²SCAN+rVV10 single point with band energies, 2 runs (8 atoms, 32 k-points, bands at 320 k-points): 20 to 24 s each on 16 vCPUs (Intel Xeon).", "BoltzTraP2, band interpolation and Boltzmann transport (8 atoms, 5 bands, 102 irreducible k-points): 4 s on 4 vCPUs (AMD EPYC).", "Together these used 17 vCPU-minutes."]}}